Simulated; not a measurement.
{"formula": "Li2Fe3(P2O7)2", "space_group": "P2_1/c", "property": "relaxed structure and formation energy", "method": {"name": "r²SCAN+U (U = 2.5 eV on Fe)", "program": "dft", "known_error": "On oxides and halides with a U in our tests, it missed measured formation enthalpies by 0.03 eV per atom and volumes by 1% on average. Its competing phases and elements may have used any of our builds. Put on one zero, their energies agreed within 0.13 meV per atom in nine of ten, but about one magnetic run in fifty ended in another state."}, "notes": ["A learned potential took the relaxation's first steps, and DFT finished it. No distortion of lower symmetry was looked for, except any that an order of spins or orbitals brings, so the crystal may be unstable against one.", "The hull is built from a list of measured and predicted phases of these elements, in the same method. Most of those were relaxed by a learned potential and then loosely by DFT, which in a few left the potential's cell as it was.", "The energies of the metals with a U, and of O₂, F₂ and Cl₂, each have a shift that is fitted to measured formation enthalpies.", "A label such as Fe1 counts that element's sites, in the structure's order.", "The formation energy is relative to bcc Li, Fe's fitted energy, black P (measured enthalpies usually start from red P or else from white P, which lies higher) and O₂'s fitted energy.", "The relaxed crystal is itself among the listed phases, one from the Materials Project.", "In our tests on oxides, the gap in r²SCAN with a U missed measured ones by 0.5 eV on average, and was about as often too wide as too narrow.", "r²SCAN+U can choose the wrong magnetic order, or give one to a crystal that really has none."], "caution": "Some of these results are doubtful; see the notes after them.", "values": {"formation_energy_eV_per_atom": -2.342, "energy_above_hull_meV_per_atom": 0, "band_gap_eV": 3.34, "gap_is_direct": true, "least_direct_gap_eV": 3.34, "density_g_per_cm3": 3.41, "volume_Å3_per_atom": 11.19, "magnetic_order": "antiferromagnetic", "kind_of_order_is_decided_in_this_method": true, "net_moment_μB_per_formula_unit": 0.0, "dimensions_of_bonding": 3, "is_polar": false, "nearest_neighbours_Å": {"P–O": 1.51, "Li–O": 1.99, "Fe–O": 2.05}, "neighbours": {"Li": "5 O at 1.99 to 2.35 Å", "Fe1 and Fe2": "6 O at 2.05 to 2.36 Å [FeO₆ octahedron, uneven bonds, angles 74 to 104°]", "P1 and P2": "4 O at 1.51 to 1.62 Å", "O1 and O4": "1 P at 1.53 Å, 2 Fe at 2.12 to 2.36 Å and 1 Li at 2.24 to 2.35 Å", "O2": "1 P at 1.52 Å and 2 Fe at 2.11 and 2.14 Å", "O3, O6 and O7": "1 P at 1.51 to 1.52 Å, 1 Li at 1.99 to 2.05 Å and 1 Fe at 2.05 to 2.14 Å", "O5": "2 P at 1.59 and 1.62 Å (136° apart)"}, "shortest_distances_of_other_pairs_Å": {"Li–Fe": 2.91, "Fe–Fe": 3.29, "Li–Li": 3.43}, "lowest_mixture_of_other_formulas": [{"formula": "Li2FeP2O7", "space_group": "P2_1/c", "share_of_atoms": 0.522, "formation_energy_eV_per_atom": -2.443, "structure_is_from": "the Materials Project"}, {"formula": "Fe2P2O7", "space_group": "P2_1/c", "share_of_atoms": 0.478, "formation_energy_eV_per_atom": -2.231, "structure_is_from": "the Materials Project"}], "energy_above_that_mixture_meV_per_atom": -1}, "structure": {"cell": {"a": 7.319, "b": 7.884, "c": 9.459, "beta": 109.38}, "sites": [["Li", "4e", 0.2984, 0.089, 0.8721], ["Fe", "2a", 0, 0, 0], ["Fe", "4e", 0.1959, 0.1206, 0.5227], ["P", "4e", 0.115, 0.7081, 0.8035], ["P", "4e", 0.4048, 0.0424, 0.2763], ["O", "4e", 0.0177, 0.211, 0.8607], ["O", "4e", 0.0386, 0.5823, 0.8925], ["O", "4e", 0.1499, 0.6204, 0.3783], ["O", "4e", 0.2896, 0.104, 0.1179], ["O", "4e", 0.3175, 0.6404, 0.7997], ["O", "4e", 0.3842, 0.1621, 0.3952], ["O", "4e", 0.3875, 0.494, 0.2067]], "relaxed_in": "r²SCAN+U (U = 2.5 eV on Fe)", "before_relaxation": {"source": "a calculated one from the Materials Project", "space_group": "P2_1/c", "cell": {"a": 7.407, "b": 7.933, "c": 9.684, "beta": 110.21}, "sites": [["Li", "4e", 0.2956, 0.082, 0.8609], ["Fe", "2a", 0, 0, 0], ["Fe", "4e", 0.1933, 0.1231, 0.5216], ["P", "4e", 0.1193, 0.7059, 0.8059], ["P", "4e", 0.4031, 0.0501, 0.2822], ["O", "4e", 0.0083, 0.2098, 0.859], ["O", "4e", 0.0356, 0.5815, 0.89], ["O", "4e", 0.1568, 0.6232, 0.3814], ["O", "4e", 0.2826, 0.1084, 0.1248], ["O", "4e", 0.322, 0.6338, 0.8089], ["O", "4e", 0.3817, 0.1715, 0.398], ["O", "4e", 0.3884, 0.5046, 0.2002]]}}, "notes_on_the_results": {"notes": ["Through its 5 O, Li shares faces with 2 Fe, and corners with 1 Fe and 5 P. Through its 6 O, Fe1 shares faces with 2 Li, edges with 2 Fe, and corners with 6 P. Through its 6 O, Fe2 shares a face with 1 Li, edges with 2 Fe, and corners with 1 Li and 6 P. Through its 4 O, P1 shares corners with 2 Li, 5 Fe and 1 P (P–O–P 136°). Through its 4 O, P2 shares corners with 3 Li, 4 Fe and 1 P (P–O–P 136°).", "Learned potentials relaxed some other structures of this formula and put them higher, and DFT didn't calculate them, so one may still be lower. Of those with another symmetry than this one, the nearest is in space group P-1, and is estimated to lie about 30 meV per atom higher.", "Occupations of the d shells' natural orbitals, out of 1 for each spin, with U = 2.5 eV on Fe: Fe1, majority 1.00 × 3, 0.99 × 2 and minority 0.99, 0.11, 0.08, 0.03 × 2; Fe2, majority 1.00 × 3, 0.99 × 2 and minority 0.99, 0.11, 0.07, 0.03 × 2.", "The electrons with a U may settle in several states, and this is the lowest that a search found in this cell.", "The band gap is direct, at the zone-boundary point k = (0, 0.5, 0). The valence bands are as high at the zone-boundary point k = (0, 0.5, 0.5), to within 0.01 eV. Here k is in the reciprocal axes of the conventional cell."]}, "run_times": {"relaxation_and_ground_state": ["The learned potential PET-OMat, first guess at the structure, which DFT may not use (46 atoms): 17 s on 4 vCPUs (AMD EPYC).", "r²SCAN+U single point, 28 runs: from 9 s (46 atoms, 24 k-points, light settings) to 2.2 min (46 atoms, 80 k-points, spin-polarised) on 16 vCPUs, summing to 15 min.", "r²SCAN+U search for the lowest filling of the orbitals (46 atoms, 6 k-points, spin-polarised, light settings): 6.5 min on 4 vCPUs (AMD EPYC).", "r²SCAN+U search for the lowest filling of the orbitals (46 atoms, 6 k-points, spin-polarised, light settings): 28 s on 16 vCPUs (AMD EPYC).", "r²SCAN+U relaxation (46 atoms, 3×3×3 k-mesh, spin-polarised, 9 steps): 61 s on 16 vCPUs (AMD EPYC).", "r²SCAN+U single point with band energies, 2 runs (46 atoms, 80 k-points, spin-polarised): 1.9 min (bands at 78 k-points) and 2.0 min (bands at 115 k-points) on 16 vCPUs (AMD EPYC).", "Together these used 5.8 vCPU-hours."]}}